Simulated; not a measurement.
{"formula": "LaTl3", "space_group": "Pm-3m", "property": "electric field gradients and quadrupole couplings", "method": {"name": "r²SCAN", "program": "dft", "known_error": "In our tests on 74 crystals, 83 quadrupole couplings of various elements lay typically 10% from the measured ones, and within 25% four times in five, though small ones can be far off."}, "notes": ["The gradients are for atoms at rest. Vzz is the tensor's principal value of largest size.", "Spin–orbit coupling is left out, which can move the gradients at and beside Tl. In our tests it moved some heavy elements' by next to nothing, and Bi's in Bi₂Se₃ by over half.", "We haven't compared a gradient at Tl with measurement, so the known error doesn't cover it."], "caution": "The crystal's structure or ground state is in some doubt; see the notes after the results.", "structure": {"cell": {"a": 4.863}, "sites": [["La", "1a", 0, 0, 0], ["Tl", "3c", 0, 0.5, 0.5]], "relaxed_in": "r²SCAN", "starting_structure": "a calculated one from the Materials Project"}, "values": {"sites": {"La": {"Vzz_1e21_V_per_m2": 0.0}, "Tl": {"Vzz_1e21_V_per_m2": 28.3, "asymmetry": 0.0, "Vzz_axis": "along ⟨100⟩"}}}, "ground_state": {"method": "r²SCAN", "program": "dft", "energy_above_hull_meV_per_atom": 0, "magnetic_order": "none"}, "notes_on_the_results": {"notes": ["Among the atoms of Tl, Vzz lies along 3 different directions.", "By Löwdin's projections, Tl's p orbital along the axis of Vzz holds 0.48 electrons, and the two across it 0.65 each on average. These counts move charge from anions to cations, so they compare only between sites with like neighbours, and to about 0.03 electron. In our tests an imbalance of under 0.2 electron followed the gradient poorly.", "The remaining notes are on the crystal's structure and ground state.", "Learned potentials relaxed some other structures of this formula and put them higher, and DFT didn't calculate them, so one may still be lower.", "Spin–orbit coupling takes the ground state's density of states at the Fermi level from 0.54 to 0.67 per eV per atom."]}, "run_times": {"this_property": ["r²SCAN single point with electric field gradients, 2 runs (4 atoms): 8 s (3,456 k-points) and 21 s (8,192 k-points) on 4 vCPUs (AMD EPYC).", "r²SCAN single point (4 atoms, 2,048 k-points): 8 s on 4 vCPUs (AMD EPYC).", "Together these used 2.5 vCPU-minutes."]}}